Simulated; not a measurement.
{"formula": "PdSeS", "space_group": "C2/m", "property": "Bader charges", "method": {"name": "r²SCAN, with Bader's analysis of the density", "program": "our DFT code", "known_error": "In our tests on over 100 crystals, our DFT code's and VASP's mean charges of an element differed by 0.01 e in the median, and by about 0.3 e at most, in perchlorates, where our DFT code's match a calculation with all the electrons."}, "notes": ["A Bader charge is not an oxidation state: in a salt it's usually smaller, and in an alloy it also counts how the atoms share the space.", "Our own script averages the atoms' charges, and gives any maximum of the density on a bond between two like atoms of a non-metal or metalloid to those atoms.", "Electrons between the atoms, as in an electride, count as an atom's unless the density has a maximum there."], "caution": "The crystal's structure or ground state is in some doubt; see the notes after the results.", "values": {"mean_charges_e": {"Pd": 0.3, "Se": -0.09, "S": -0.21}, "mean_basin_volumes_Å3": {"Pd": 18.2, "Se": 23.1, "S": 20.4}}, "structure": {"cell": {"a": 7.747, "b": 3.562, "c": 9.014, "beta": 97.58}, "sites": [["Pd", "4i", 0.0026, 0, 0.261], ["Se", "4i", 0.3891, 0, 0.8911], ["S", "4i", 0.4083, 0, 0.4039]], "relaxed_in": "r²SCAN", "starting_structure": "a calculated one from the Alexandria database"}, "ground_state": {"method": "r²SCAN", "program": "our DFT code", "energy_above_hull_meV_per_atom": 49, "magnetic_order": "none"}, "notes_on_the_results": {"notes": ["The remaining notes are on the crystal's structure and ground state.", "Another structure of this formula, one from the Materials Project in space group P2_12_12_1, lies 40 meV per atom below the crystal.", "The ground state's bands, in r²SCAN, touch or overlap only slightly, and that functional can close a real gap."]}, "run_times": {"this_property": ["Our DFT code, r²SCAN single point with Bader charges (6 atoms, 784 k-points): 39 s on 4 vCPUs (Intel Xeon)."]}}